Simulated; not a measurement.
{"formula": "TiNiP2", "space_group": "Pnma", "property": "relaxed structure and formation energy", "method": {"name": "r²SCAN", "program": "dft", "known_error": "On compounds other than oxides and halides in our tests, it missed measured formation enthalpies by 0.06 eV per atom and volumes by 1.6% on average. Its competing phases and elements may have used any of our builds. Put on one zero, their energies agreed within 0.13 meV per atom in nine of ten, but about one magnetic run in fifty ended in another state."}, "notes": ["A learned potential took the relaxation's first steps, and DFT finished it. No distortion of lower symmetry was looked for, except any that an order of spins or orbitals brings, so the crystal may be unstable against one.", "The hull is built from a list of measured and predicted phases of these elements, in the same method. Most of those were relaxed by a learned potential and then loosely by DFT, which in a few left the potential's cell as it was.", "In our tests the cohesive energies of 22 transition metals missed by 0.4 eV per atom on average, and a compound carries its elements' errors in proportion.", "The states at the Fermi level are averaged over about 0.1 eV.", "A label such as P1 counts that element's sites, in the structure's order.", "The formation energy is relative to ω-Ti (lower in r²SCAN than its usual form), ferromagnetic fcc Ni and black P (measured enthalpies usually start from red P or else from white P, which lies higher)."], "values": {"formation_energy_eV_per_atom": -0.859, "energy_above_hull_meV_per_atom": 60, "cohesive_energy_eV_per_atom": 4.89, "band_gap_eV": 0.0, "states_at_fermi_level_per_eV_per_atom": 0.42, "unenhanced_sommerfeld_coefficient_mJ_per_K2_per_mol_of_atoms": 0.99, "density_g_per_cm3": 5.29, "volume_Å3_per_atom": 13.22, "magnetic_order": "none", "dimensions_of_bonding": 3, "is_polar": false, "nearest_neighbours_Å": {"Ni–P": 2.27, "Ti–P": 2.46}, "neighbours": {"Ti": "7 P at 2.46 to 2.66 Å, 3 Ni (1 at 2.80, 1 at 2.82 and 1 at 2.99 Å) and 4 Ti (2 at 3.27 and 2 at 3.31 Å)", "Ni": "5 P (2 at 2.27, 1 at 2.28 and 2 at 2.36 Å), 2 Ni at 2.67 Å and 3 Ti (1 at 2.80, 1 at 2.82 and 1 at 2.99 Å)", "P1": "2 Ni at 2.27 Å and 4 Ti (2 at 2.46 and 2 at 2.49 Å)", "P2": "3 Ni (1 at 2.28 and 2 at 2.36 Å), 3 Ti (2 at 2.56 and 1 at 2.66 Å) and 2 P at 2.70 Å"}, "lowest_mixture_of_other_formulas": [{"formula": "Ti3Ni4P4", "space_group": "Pm", "share_of_atoms": 0.393, "formation_energy_eV_per_atom": -1.024, "structure_is_from": "OQMD"}, {"formula": "NiP2", "space_group": "Pnnm", "share_of_atoms": 0.321, "formation_energy_eV_per_atom": -0.436, "structure_is_by_analogy": true}, {"formula": "TiP", "space_group": "P6_3/mmc", "share_of_atoms": 0.286, "formation_energy_eV_per_atom": -1.314, "structure_is_from": "the Materials Project"}], "energy_above_that_mixture_meV_per_atom": 60}, "structure": {"cell": {"a": 5.227, "b": 3.309, "c": 12.229}, "sites": [["Ti", "4c", 0.018, 0.25, 0.1695], ["Ni", "4c", 0.0156, 0.25, 0.4143], ["P", "4c", 0.1377, 0.25, 0.694], ["P", "4c", 0.1856, 0.25, 0.964]], "relaxed_in": "r²SCAN", "before_relaxation": {"source": "a calculated one from the Alexandria database", "space_group": "Pnma", "cell": {"a": 5.248, "b": 3.331, "c": 12.209}, "sites": [["Ti", "4c", 0.0181, 0.25, 0.1702], ["Ni", "4c", 0.0164, 0.25, 0.414], ["P", "4c", 0.139, 0.25, 0.6947], ["P", "4c", 0.182, 0.25, 0.9642]]}}, "notes_on_the_results": {"notes": ["Through its 7 P, Ti shares faces with 2 Ti and 1 Ni, edges with 4 Ti and 2 Ni, and corners with 4 Ti and 10 Ni. Through its 5 P, Ni shares a face with 1 Ti, edges with 2 Ti and 4 Ni, and corners with 10 Ti.", "The NiP₂ in the mixture lies 20 meV per atom below a measured form, which is in space group C2/c (COD 1526196).", "Another structure of this formula, one built by analogy in space group P4/nmm, lies 14 meV per atom above the crystal.", "The relaxed crystal is itself among the listed phases, one from Alexandria.", "No lower state came from starting with parallel or opposed spins."]}, "run_times": {"relaxation_and_ground_state": ["The learned potential PET-OMat, first guess at the structure, which DFT may not use (16 atoms): 8 s on 4 vCPUs (Intel Xeon).", "r²SCAN single point, 11 runs: from 10 s (16 atoms, 48 k-points, spin-polarised) to 3.2 min (32 atoms, 80 k-points, spin-polarised, light settings) on 4 vCPUs, summing to 10 min.", "r²SCAN relaxation (16 atoms, 231 k-points, 6 steps): 23 s on 4 vCPUs (AMD EPYC 9R45).", "r²SCAN single point with band energies (16 atoms, 216 k-points, bands at 202 k-points): 32 s on 4 vCPUs (Intel Xeon 6975P-C).", "Together these used 45 vCPU-minutes."]}}